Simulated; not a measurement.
{"formula": "GdRhSi3", "space_group": "I4mm", "property": "relaxed structure and formation energy", "method": {"name": "r²SCAN", "program": "dft", "known_error": "On alloys and other crystals with few anions or none in our tests, it missed measured formation enthalpies by 0.05 eV per atom and volumes by 1.5% on average. Its competing phases and elements may have used one too. Put on one zero, their energies agreed within 0.13 meV per atom in nine of ten, but about one magnetic run in fifty ended in another state."}, "notes": ["A learned potential took the relaxation's first steps, and DFT finished it. No distortion of lower symmetry was looked for, except any that an order of spins or orbitals brings, so the crystal may be unstable against one.", "The hull is built from a list of measured and predicted phases of these elements, in the same method. Most of those were relaxed by a learned potential and then loosely by DFT, which in a few left the potential's cell as it was.", "In our tests the cohesive energies of 22 transition metals missed by 0.4 eV per atom on average, and a compound carries its elements' errors in proportion.", "The states at the Fermi level are averaged over about 0.1 eV.", "A label such as Si1 counts that element's sites, in the structure's order.", "The formation energy is relative to ferromagnetic hcp Gd, fcc Rh and diamond Si.", "Our list of phases has no other structure of this formula, so none was compared.", "r²SCAN can choose the wrong magnetic order in a metal."], "structure": {"cell": {"a": 4.169, "c": 9.785}, "sites": [["Gd", "2a", 0, 0, 0], ["Rh", "2a", 0, 0, 0.3446], ["Si", "2a", 0, 0, 0.5826], ["Si", "4b", 0, 0.5, 0.2336]], "relaxed_in": "r²SCAN", "before_relaxation": {"source": "a calculated one from the Open Quantum Materials Database", "space_group": "I4mm", "cell": {"a": 4.191, "c": 9.813}, "sites": [["Gd", "2a", 0, 0, 0], ["Rh", "2a", 0, 0, 0.344], ["Si", "2a", 0, 0, 0.5827], ["Si", "4b", 0, 0.5, 0.2323]]}}, "values": {"formation_energy_eV_per_atom": -0.804, "energy_above_hull_meV_per_atom": 0, "cohesive_energy_eV_per_atom": 5.5, "band_gap_eV": 0.0, "states_at_fermi_level_per_eV_per_atom": 0.31, "unenhanced_sommerfeld_coefficient_mJ_per_K2_per_mol_of_atoms": 0.73, "density_g_per_cm3": 6.73, "volume_Å3_per_atom": 17.0, "magnetic_order": "antiferromagnetic", "kind_of_order_is_decided_in_this_method": true, "net_moment_μB_per_formula_unit": 0.0, "dimensions_of_bonding": 3, "is_polar": true, "nearest_neighbours_Å": {"Rh–Si": 2.33, "Gd–Si": 3.06}, "neighbours": {"Gd": "12 Si (4 at 3.06, 4 at 3.09 and 4 at 3.34 Å) and 5 Rh (4 at 3.32 and 1 at 3.37 Å)", "Rh": "5 Si (1 at 2.33 and 4 at 2.35 Å) and 5 Gd (4 at 3.32 and 1 at 3.37 Å)", "Si1": "1 Rh at 2.33 Å, 4 Si at 2.56 Å and 4 Gd at 3.06 Å", "Si2": "2 Rh at 2.35 Å, 2 Si at 2.56 Å and 4 Gd (2 at 3.09 and 2 at 3.34 Å) [4 more Si at 2.95 Å]"}, "lowest_mixture_of_other_formulas": [{"formula": "Gd2Rh3Si5", "space_group": "C2/c", "share_of_atoms": 0.667, "formation_energy_eV_per_atom": -1.005, "structure_is_by_analogy": true}, {"formula": "Gd10Si17", "space_group": "Imm2", "share_of_atoms": 0.18, "formation_energy_eV_per_atom": -0.691, "structure_is_by_analogy": true}, {"formula": "Si", "share_of_atoms": 0.153}], "energy_above_that_mixture_meV_per_atom": -9}, "notes_on_the_results": {"notes": ["The relaxed crystal is itself among the listed phases, one built by analogy with a form of TbRhSi₃."]}, "run_times": {"relaxation_and_ground_state": ["r²SCAN single point, 6 runs (spin-polarised): from 6 s (5 atoms, 128 k-points) to 26 s (10 atoms, 256 k-points, light settings) on 4 vCPUs (AMD EPYC), summing to 98 s.", "r²SCAN single point, 2 runs (10 atoms, spin-polarised): 11 s (256 k-points, light settings) and 12 s (576 k-points) on 16 vCPUs (AMD EPYC).", "r²SCAN relaxation (5 atoms, 512 k-points, spin-polarised, 5 steps): 21 s on 4 vCPUs (AMD EPYC).", "r²SCAN single point with band energies (10 atoms, 576 k-points, bands at 144 k-points, spin-polarised): 21 s on 16 vCPUs (AMD EPYC).", "Together these used 20 vCPU-minutes."]}}